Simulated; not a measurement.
{"formula": "SrIn2Sn", "space_group": "P2_1/m", "property": "electric field gradients and quadrupole couplings", "method": {"name": "r²SCAN", "program": "dft", "known_error": "In our tests on 74 crystals, 83 quadrupole couplings of various elements lay typically 10% from the measured ones, and within 25% four times in five, though small ones can be far off."}, "notes": ["The gradients are for atoms at rest. Vzz is the tensor's principal value of largest size. A coupling is the size of eQVzz/h, for the isotope's tabulated quadrupole moment Q (Stone, IAEA, INDC(NDS)-0833, 2021). A site's number counts its element's sites in the structure's order.", "Spin–orbit coupling is left out, which can move the gradients at and beside In and Sn. In our tests it moved some heavy elements' by next to nothing, and Bi's in Bi₂Se₃ by over half.", "The remaining notes are on the crystal's structure and ground state.", "r²SCAN puts grey tin, the reference for Sn, about 0.1 eV per atom too far below white tin, the metal (against the real difference in Mehl et al., arXiv:2010.07168). So a metal's formation energy can be about 0.1 eV too high for each Sn atom, as our fit to measured intermetallics also finds, with a wide scatter. That changes its energy above the hull only where elemental Sn is a competing phase."], "caution": "Some of these results are doubtful; see the notes after them.", "values": {"sites": {"Sr": {"Vzz_1e21_V_per_m2": 1.75, "asymmetry": 0.27, "isotope": "87Sr", "quadrupole_coupling_size_MHz": 12.9, "highest_NQR_line_MHz": 2.13}, "In1": {"Vzz_1e21_V_per_m2": -9.45, "asymmetry": 0.93, "Vzz_axis": "along b", "isotope": "115In", "quadrupole_coupling_size_MHz": 176, "highest_NQR_line_MHz": 27.2}, "In2": {"Vzz_1e21_V_per_m2": -6.51, "asymmetry": 0.71, "Vzz_axis": "at 55° to its shortest bond (to Sn)", "isotope": "115In", "quadrupole_coupling_size_MHz": 121, "highest_NQR_line_MHz": 19.4}, "Sn": {"Vzz_1e21_V_per_m2": 3.34, "asymmetry": 0.43}}}, "structure": {"cell": {"a": 5.102, "b": 4.882, "c": 10.229, "beta": 101.76}, "sites": [["Sr", "2e", 0.1009, 0.25, 0.2076], ["In", "2e", 0.5686, 0.25, 0.9448], ["In", "2e", 0.7423, 0.25, 0.505], ["Sn", "2e", 0.3142, 0.25, 0.6666]], "relaxed_in": "r²SCAN", "starting_structure": "a calculated one from the Alexandria database"}, "ground_state": {"method": "r²SCAN", "program": "dft", "energy_above_hull_meV_per_atom": 71, "magnetic_order": "none"}, "notes_on_the_results": {"notes": ["By Löwdin's projections, In1's p orbital along the axis of Vzz holds 0.78 electrons, and the two across it 0.71 each on average; In2's p orbital along the axis of Vzz holds 0.72 electrons, and the two across it 0.58 each on average. These counts move charge from anions to cations, so they compare only between sites with like neighbours, and to about 0.03 electron. In our tests an imbalance of under 0.2 electron followed the gradient poorly.", "At Sr and Sn, a coarser mesh of k-points may change the gradient by up to a quarter, or by 0.04 × 10²¹ V/m² where it is small.", "Where the asymmetry is near 1, Vzz's sign and axis say little."]}, "run_times": {"this_property": ["r²SCAN single point with electric field gradients, 2 runs (8 atoms): 15 s (770 k-points) and 28 s (1,568 k-points) on 16 vCPUs (AMD EPYC).", "r²SCAN single point (8 atoms, 360 k-points): 10 s on 16 vCPUs (AMD EPYC).", "Together these used 14 vCPU-minutes."]}}